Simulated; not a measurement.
{"material": "amorphous SiO₂/largely crystalline HfO₂ with an oxide layer of 75% Ga and 25% Eu", "family": "dipole layers between amorphous silica and largely crystalline hafnia", "design": {"dopant": "Eu", "codopant": "Ga", "share": 75}, "added_cations_1e14_per_cm2": {"Eu": 1.81, "Ga": 5.44}, "method": "Learned potentials made this structure. NEP89 quenched the two films, and PET-MAD relaxed them, and then, with every mass set to 25 u, melted the middle of the stack at 5000 K, held it at 3200 K for 4.5 ps, cooled it to 1400 K in 9 ps and then to 100 K, and relaxed it. r²SCAN in VASP at 420 eV (PAW, Γ point, dipole correction) then relaxed it for up to 12 steps, towards 0.12 eV/Å. Atoms tagged 0 stayed where the potentials put them, and those tagged 2 moved as one body. A threshold shift is the vacuum step of a blank, which is the same stack with a layer of HfO₂, less this stack's. The learned potential is poor for open 4f shells, so it melted Y in place of Eu, and only the DFT relaxation tells the two apart. There Eu is trivalent, with its 4f electrons held in the core, so their levels are left out of the gap. Our DFT code has no PAW file of Eu, Gd or Yb with 4f in the core, so VASP calculated these cells. The undoped ones are our DFT code's.", "check_against_measurements": "This method missed its check: for six elements, differences between mean shifts were 0.32 V off, where 0.25 was allowed and predicting no change gives 0.44. That supports a large change's direction, and not its size. The other quantities are unchecked. No measured shift was compared for Eu. No measured shift was compared for Ga.", "limits": "There is no silicon channel, gate metal or fixed charge, and the layer was put at the interface by hand. The potentials have no explicit long-range electrostatics. PET-MAD's energies favour large dipoles more than r²SCAN's do, so it probably exaggerates differences between layers. The slab's free faces can set its gap. The melt's height is fixed by an assumed volume for each oxide, which the added thickness mostly repeats.", "note": "This is one small glass. Its step scatters from glass to glass by 0.6 to 1.2 V, depending on the layer, so only the mean of many is a prediction. A state's shares are of its weight inside VASP's PAW spheres, and another division would give other shares.", "zero_of_the_shifts": "The blank only adds HfO₂ to HfO₂, which should shift nothing, yet its vacuum step lies 0.26 ± 0.05 V from that of the stack with no layer, for an unknown cause. So the zero of these shifts is unsure by about that much, and those from the blank were mostly more negative than the measured ones. This layer's mean shift is negative from the blank and positive from the stack with no layer, so the calculation doesn't show which way it moves a threshold.", "threshold_shift_of_all_cells_V": {"mean": -0.096, "standard_error": 0.076, "cells": 128, "mean_from_the_stack_with_no_layer": 0.169}, "r2SCAN": {"vacuum_step_hafnia_less_silica_eV": -1.242, "slab_gap_eV": 3.538, "highest_filled_state_shares": {"O": 0.86, "Si": 0.0, "Hf": 0.02, "Ga": 0.02, "Eu": 0.1}, "lowest_empty_state_shares": {"O": 0.38, "Si": 0.02, "Hf": 0.17, "Ga": 0.32, "Eu": 0.12}, "threshold_shift_V": -0.403, "largest_force_left_eV_per_angstrom": 0.118, "dopants": {"Eu": {"effective_coordination_number": 4.04, "oxygen_bond_angstrom": 2.256, "share_of_its_oxygens_on_Si": 0.1, "share_of_its_oxygens_on_Hf": 0.6}, "Ga": {"effective_coordination_number": 4.16, "oxygen_bond_angstrom": 1.885, "share_of_its_oxygens_on_Si": 0.1, "share_of_its_oxygens_on_Hf": 0.76}}, "Si_O_Si_bridges": 46, "oxygens_on_one_Si": 4, "O_O_bonds": 0}, "structure_from_the_learned_potentials": {"cell_angstrom": [10.5, 10.5, 29.0], "elements": "O O O O O O Si Si Si O O O Si O Si Si Si Si O O O O O Si O O O Si O O Si O O O Si O O O Si O O Si O O O O O Si Si O Si O O O O O Si O O Si O Si O Si Si Si O O Si O O O O Hf Hf O Hf Hf O O Hf O O O Hf O O O O O O O Hf O Hf O O O O O Hf Hf O O O Hf Hf Hf O Hf O Hf O O O Hf O Hf O O O O O Hf O O O O O Hf O O Hf O Hf O O O Hf O O Hf Hf O O Ga O Eu O O Ga O O O Ga O Ga Ga O O O Ga Eu O", "tags": "11001100000011010001100001110101101101101100000100001011100001010101011112222112122221212122212121222122211211112112121221211112221211111111221211111111111111111111", "positions_angstrom": [[8.538, 4.274, 12.022], [3.61, 5.137, 10.861], [2.245, 6.961, 6.141], [9.739, 0.756, 5.354], [1.092, 1.124, 11.371], [7.405, 10.236, 10.007], [4.377, 3.445, 6.922], [8.325, 4.834, 6.703], [2.793, 5.748, 7.069], [3.972, 4.904, 6.29], [1.731, 2.239, 8.992], [9.006, 8.667, 5.682], [5.193, 10.309, 12.363], [4.266, 9.085, 12.941], [6.05, 4.673, 8.93], [7.794, 0.312, 11.475], [5.438, 9.182, 6.759], [8.047, 7.608, 6.479], [8.058, 1.578, 7.125], [3.089, 2.735, 11.218], [3.993, 7.631, 10.858], [2.16, 9.079, 7.892], [0.265, 2.458, 6.931], [9.608, 6.411, 8.714], [4.755, 3.789, 8.483], [7.089, 3.883, 9.877], [2.422, 7.092, 12.9], [0.319, 10.192, 11.392], [3.973, 8.956, 6.083], [5.572, 5.24, 16.021], [6.451, 1.424, 7.003], [7.52, 1.902, 11.6], [0.523, 7.838, 14.555], [10.213, 9.863, 7.561], [9.95, 4.978, 11.477], [0.534, 3.776, 11.042], [1.187, 9.284, 5.484], [5.63, 6.09, 9.534], [4.014, 3.914, 11.883], [9.506, 5.06, 7.815], [9.511, 5.922, 10.23], [0.872, 7.469, 13.034], [5.422, 9.258, 8.402], [1.712, 4.614, 7.541], [3.032, 2.526, 6.809], [6.487, 8.022, 6.352], [5.645, 2.652, 6.291], [4.061, 6.354, 9.864], [9.346, 2.083, 6.265], [3.34, 6.514, 8.382], [2.411, 8.58, 6.356], [6.914, 4.845, 7.55], [6.807, 10.033, 12.519], [8.411, 7.38, 8.088], [0.455, 9.587, 9.932], [9.311, 0.02, 11.862], [1.587, 2.512, 10.637], [0.404, 7.352, 8.485], [8.251, 6.157, 5.766], [1.647, 2.975, 7.563], [6.047, 0.08, 6.199], [3.927, 7.515, 12.504], [5.942, 1.275, 8.536], [7.196, 3.476, 11.429], [10.173, 9.781, 5.94], [5.884, 10.425, 9.432], [8.738, 3.546, 5.781], [4.937, 0.067, 10.763], [0.667, 8.96, 8.505], [5.659, 3.717, 11.971], [1.157, 2.67, 15.078], [4.847, 0.982, 13.413], [4.841, 6.466, 13.302], [2.028, 4.447, 22.113], [9.025, 4.44, 22.119], [0.276, 0.305, 21.822], [0.281, 7.03, 23.215], [7.382, 7.88, 19.536], [5.62, 9.385, 20.004], [7.279, 5.556, 21.835], [0.248, 8.851, 16.202], [7.279, 0.307, 21.828], [5.53, 5.886, 23.646], [0.26, 3.027, 21.631], [3.777, 1.777, 23.214], [0.298, 4.682, 17.965], [2.026, 0.637, 23.632], [2.06, 6.904, 19.621], [5.525, 3.075, 23.599], [0.278, 9.688, 18.239], [2.036, 8.33, 23.578], [3.795, 8.279, 21.626], [0.272, 1.778, 23.214], [8.811, 4.597, 16.065], [3.786, 7.032, 23.214], [0.761, 8.945, 12.316], [9.032, 8.327, 23.592], [8.902, 4.166, 19.918], [2.032, 5.89, 23.638], [2.02, 3.077, 23.581], [5.531, 9.692, 22.11], [9.248, 6.099, 17.4], [9.028, 0.632, 23.639], [3.781, 0.307, 21.82], [5.536, 8.328, 23.589], [7.202, 2.79, 19.51], [3.663, 2.858, 19.559], [5.531, 4.441, 22.122], [7.299, 6.415, 18.001], [2.183, 5.547, 18.044], [10.084, 2.001, 17.758], [2.946, 3.349, 15.184], [5.523, 0.632, 23.637], [3.914, 6.748, 17.961], [4.077, 9.828, 17.957], [7.275, 1.778, 23.221], [2.197, 9.44, 19.888], [9.027, 9.691, 22.112], [9.283, 6.949, 19.346], [9.034, 5.885, 23.643], [3.785, 3.028, 21.633], [5.584, 6.899, 19.797], [3.783, 5.554, 21.83], [0.416, 8.112, 19.54], [4.3, 1.952, 15.787], [5.541, 4.194, 20.002], [6.797, 3.811, 17.83], [9.019, 3.075, 23.597], [7.273, 3.025, 21.636], [2.029, 9.696, 22.106], [2.148, 1.687, 18.942], [0.278, 5.553, 21.829], [3.904, 8.123, 19.47], [1.948, 4.157, 19.935], [0.062, 3.147, 19.411], [5.279, 1.669, 19.546], [9.014, 1.669, 19.95], [8.982, 9.393, 20.02], [9.008, 0.327, 18.497], [2.743, 5.22, 15.903], [0.275, 8.278, 21.629], [7.284, 7.032, 23.221], [5.508, 5.432, 18.298], [7.285, 8.276, 21.631], [7.219, 1.212, 18.107], [5.723, 0.114, 18.586], [3.93, 7.876, 15.542], [9.671, 2.443, 15.739], [3.742, 4.149, 18.049], [9.231, 10.435, 16.163], [7.684, 9.32, 16.19], [0.642, 7.213, 17.428], [8.841, 7.83, 16.261], [0.049, 6.125, 12.51], [2.17, 0.005, 18.226], [7.273, 9.263, 18.022], [5.877, 1.465, 14.902], [4.267, 6.203, 15.086], [1.879, 10.096, 16.366], [3.514, 3.978, 13.423], [7.31, 2.568, 15.039], [7.018, 4.123, 16.002], [3.927, 9.846, 15.494], [6.21, 10.202, 15.558]]}, "structure_after_r2SCAN": {"cell_angstrom": [10.5, 10.5, 29.0], "elements": "O O O O O O Si Si Si O O O Si O Si Si Si Si O O O O O Si O O O Si O O Si O O O Si O O O Si O O Si O O O O O Si Si O Si O O O O O Si O O Si O Si O Si Si Si O O Si O O O O Hf Hf O Hf Hf O O Hf O O O Hf O O O O O O O Hf O Hf O O O O O Hf Hf O O O Hf Hf Hf O Hf O Hf O O O Hf O Hf O O O O O Hf O O O O O Hf O O Hf O Hf O O O Hf O O Hf Hf O O Ga O Eu O O Ga O O O Ga O Ga Ga O O O Ga Eu O", "tags": "11001100000011010001100001110101101101101100000100001011100001010101011112222112122221212122212121222122211211112112121221211112221211111111221211111111111111111111", "positions_angstrom": [[8.492, 4.276, 12.038], [3.586, 5.164, 10.873], [2.245, 6.961, 6.141], [9.739, 0.756, 5.354], [1.0, 1.152, 11.362], [7.352, 10.22, 10.038], [4.377, 3.445, 6.922], [8.325, 4.834, 6.703], [2.793, 5.748, 7.069], [3.972, 4.904, 6.29], [1.731, 2.239, 8.992], [9.006, 8.667, 5.682], [5.037, 10.423, 12.281], [4.054, 9.218, 12.794], [6.05, 4.673, 8.93], [7.712, 0.319, 11.503], [5.438, 9.182, 6.759], [8.047, 7.608, 6.479], [8.058, 1.578, 7.125], [3.005, 2.79, 11.287], [3.901, 7.687, 10.758], [2.16, 9.079, 7.892], [0.265, 2.458, 6.931], [9.608, 6.411, 8.714], [4.755, 3.789, 8.483], [7.061, 3.879, 9.899], [2.347, 7.127, 12.856], [0.249, 10.209, 11.372], [3.973, 8.956, 6.083], [4.99, 5.163, 15.776], [6.451, 1.424, 7.003], [7.484, 1.917, 11.615], [0.286, 7.857, 14.44], [10.213, 9.863, 7.561], [9.89, 4.967, 11.453], [0.465, 3.777, 10.997], [1.187, 9.284, 5.484], [5.621, 6.087, 9.544], [3.948, 3.966, 11.952], [9.506, 5.06, 7.815], [9.45, 5.923, 10.218], [0.782, 7.475, 12.977], [5.422, 9.258, 8.402], [1.712, 4.614, 7.541], [3.032, 2.526, 6.809], [6.487, 8.022, 6.352], [5.645, 2.652, 6.291], [4.047, 6.356, 9.855], [9.346, 2.083, 6.265], [3.34, 6.514, 8.382], [2.411, 8.58, 6.356], [6.914, 4.845, 7.55], [6.643, 10.116, 12.522], [8.411, 7.38, 8.088], [0.399, 9.605, 9.913], [9.23, -0.017, 11.87], [1.543, 2.529, 10.636], [0.404, 7.352, 8.485], [8.251, 6.157, 5.766], [1.647, 2.975, 7.563], [6.047, 0.08, 6.199], [3.824, 7.628, 12.394], [5.942, 1.275, 8.536], [7.134, 3.488, 11.459], [10.173, 9.781, 5.94], [5.856, 10.432, 9.418], [8.738, 3.546, 5.781], [4.849, 0.127, 10.677], [0.667, 8.96, 8.505], [5.602, 3.751, 11.995], [1.07, 2.854, 15.113], [4.605, 1.136, 13.232], [4.783, 6.635, 13.194], [1.492, 4.536, 21.772], [8.489, 4.53, 21.778], [-0.26, 0.394, 21.48], [-0.255, 7.119, 22.873], [6.859, 7.986, 19.22], [5.102, 9.48, 19.679], [6.743, 5.645, 21.493], [-0.253, 8.952, 15.956], [6.743, 0.396, 21.487], [4.994, 5.976, 23.304], [-0.276, 3.116, 21.289], [3.241, 1.866, 22.873], [-0.228, 4.74, 17.622], [1.49, 0.726, 23.29], [1.541, 7.013, 19.295], [4.989, 3.164, 23.257], [-0.252, 9.759, 17.953], [1.5, 8.419, 23.236], [3.259, 8.368, 21.284], [-0.264, 1.868, 22.872], [8.338, 4.792, 15.735], [3.25, 7.121, 22.872], [0.748, 8.971, 12.272], [8.496, 8.417, 23.25], [8.389, 4.266, 19.595], [1.496, 5.98, 23.296], [1.484, 3.166, 23.239], [4.996, 9.781, 21.768], [8.736, 6.2, 17.129], [8.492, 0.721, 23.298], [3.245, 0.396, 21.478], [5.0, 8.418, 23.248], [6.675, 2.85, 19.194], [3.122, 2.956, 19.217], [4.995, 4.53, 21.78], [6.767, 6.529, 17.656], [1.636, 5.683, 17.682], [9.617, 2.056, 17.48], [2.827, 3.577, 15.332], [4.987, 0.721, 23.295], [3.408, 6.76, 17.717], [3.521, 9.897, 17.694], [6.739, 1.867, 22.88], [1.653, 9.521, 19.591], [8.491, 9.78, 21.77], [8.739, 7.054, 19.05], [8.498, 5.974, 23.302], [3.249, 3.117, 21.291], [5.082, 7.002, 19.474], [3.247, 5.643, 21.488], [-0.105, 8.186, 19.237], [4.039, 1.986, 15.727], [4.948, 4.288, 19.643], [6.361, 3.922, 17.549], [8.483, 3.164, 23.255], [6.737, 3.114, 21.294], [1.494, 9.785, 21.764], [1.61, 1.769, 18.695], [-0.258, 5.642, 21.487], [3.387, 8.194, 19.163], [1.449, 4.264, 19.601], [-0.457, 3.243, 19.102], [4.733, 1.775, 19.198], [8.475, 1.774, 19.61], [8.444, 9.502, 19.7], [8.484, 0.415, 18.17], [2.231, 5.53, 15.64], [-0.261, 8.367, 21.287], [6.748, 7.121, 22.879], [5.03, 5.523, 17.99], [6.749, 8.366, 21.289], [6.696, 1.292, 17.807], [5.182, 0.205, 18.245], [3.655, 8.032, 15.369], [9.435, 2.717, 15.464], [3.128, 4.102, 17.548], [8.76, 10.484, 15.882], [7.218, 9.347, 15.887], [0.115, 7.29, 17.18], [8.385, 7.879, 15.94], [0.012, 6.106, 12.462], [1.644, 0.098, 17.952], [6.79, 9.339, 17.715], [5.583, 1.538, 14.789], [3.844, 6.355, 14.835], [1.352, 10.208, 16.092], [3.46, 4.115, 13.492], [6.99, 2.67, 14.784], [6.581, 4.213, 15.709], [3.415, 10.036, 15.154], [5.759, 10.251, 15.326]]}, "run_times": ["melt and quench of 2 cells with the learned potential PET-MAD, 64 runs (164 atoms): 3,142 to 5,667 s each on 4 vCPUs (AMD EPYC).", "r²SCAN relaxation in VASP, 128 runs (164 atoms): 1,102 to 7,473 s each on 16 vCPUs (AMD EPYC, Intel Xeon).", "HSE06 single point in VASP, 4 runs (164 atoms): 1,458 to 1,995 s each on 16 vCPUs (AMD EPYC, Intel Xeon)."]}